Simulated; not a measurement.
{"formula": "CdP4", "space_group": "P2_1/c", "property": "relaxed structure and ground state", "method": {"name": "r²SCAN+rVV10", "program": "dft", "in_general": "The crystal is relaxed with density functional theory in a plane-wave PAW code, using r²SCAN+rVV10, with spin. That is r²SCAN, a meta-GGA functional, with the nonlocal rVV10 term for dispersion forces. DFT starts from a learned potential's guess (PET-MAD or PET-OMat) where that lies near the starting structure, and from the starting structure too where the guess goes far. A few collinear magnetic orders are tried wherever a moment survives, and the relaxation keeps the starting symmetry unless such an order lowers it. All this is at 0 K, for perfectly ordered crystals, without zero-point energy, spin–orbit coupling or a Hubbard U."}, "values": {"volume_Å3_per_atom": 20.4, "density_g_per_cm3": 3.85, "formation_energy_eV_per_atom": -0.136, "cohesive_energy_eV_per_atom": 3.24, "band_gap_eV": 0.51, "least_direct_gap_eV": 0.69, "magnetic_order": "none"}, "structure": {"cell": {"a": 5.259, "b": 5.152, "c": 7.634, "beta": 99.42}, "sites": [["Cd", "2a", 0, 0, 0], ["P", "4e", 0.2611, 0.2093, 0.7524], ["P", "4e", 0.3982, 0.6037, 0.0996]], "relaxed_in": "r²SCAN+rVV10", "starting_structure": "a measured one from the Crystallography Open Database", "before_relaxation": {"space_group": "P2_1/c", "cell": {"a": 5.27, "b": 5.19, "c": 7.66, "beta": 99.47}, "sites": [["Cd", "2a", 0, 0, 0], ["P", "4e", 0.259, 0.205, 0.75], ["P", "4e", 0.398, 0.603, 0.097]]}}, "measured": ["Measured at an unlisted temperature: a = 5.270 Å, b = 5.190 Å, c = 7.660 Å and β = 99.47° (Krebs et al., Zeitschrift für anorganische und allgemeine Chemie 285, 15, 1956; COD 1537549). The relaxed volume is 1.3% smaller. In the measured cell, the relaxed fractional coordinates put every atom within 0.03 Å of its measured place."], "notes_on_the_results": {"notes": ["Relaxed CdP₄: space group P2_1/c, 10 atoms in the primitive cell, 20.40 Å³ per atom, 3.85 g/cm³", "Neighbours: Cd has 6 P (2 at 2.64, 2 at 2.73 and 2 at 2.93 Å) [CdP₆ octahedron, uneven bonds, angles 87 to 93°]. P1 has 2 P at 2.18 Å (107° apart) and 2 Cd at 2.64 and 2.73 Å. P2 has 3 P (2 at 2.18 and 1 at 2.27 Å) and 1 Cd at 2.93 Å.", "Formation energy: −0.136 eV per atom, from hcp Cd (space group P6_3/mmc) and black P (space group Cmce; measured enthalpies usually start from red P or else from white P, which lies higher).", "Magnetism: no moments survive from a start with parallel spins.", "Band gap (r²SCAN+rVV10): 0.51 eV, indirect, from Γ to a point near k = (0.12, 0, −0.2). At their nearest, the two edges' k-points lie 0.20 Å⁻¹ apart. The least direct gap is 0.69 eV, at a point near k = (0.04, 0, −0.01). Here k is in the reciprocal axes of the conventional cell."]}, "run_times": {"this_calculation": ["r²SCAN+rVV10 single point (10 atoms, 48 k-points, spin-polarised): 42 s on 4 vCPUs (Intel Xeon).", "r²SCAN+rVV10 single point, 2 runs (10 atoms): 4 s (192 k-points) and 4 s (200 k-points) on 16 vCPUs (AMD EPYC).", "r²SCAN+rVV10 relaxation (10 atoms, 90 k-points, 7 steps): 22 s on 16 vCPUs (AMD EPYC).", "r²SCAN+rVV10 single point with band energies (10 atoms, 120 k-points, bands at 199 k-points): 6 s on 16 vCPUs (AMD EPYC).", "r²SCAN+rVV10 single point with band energies, 3 runs (10 atoms, 120 k-points): from 12 s (bands at 15 k-points) to 18 s (bands at 10 k-points) on 4 vCPUs, summing to 48 s.", "Together these used 16 vCPU-minutes."]}}